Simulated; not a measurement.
{"formula": "BaMg2AgGe", "space_group": "I4mm", "property": "Bader charges", "method": {"name": "r²SCAN, with Bader's analysis of the density", "program": "our DFT code", "known_error": "In our tests on over 100 crystals, our DFT code's and VASP's mean charges of an element differed by 0.01 e in the median, and by about 0.3 e at most, in perchlorates, where our DFT code's match a calculation with all the electrons."}, "notes": ["A Bader charge is not an oxidation state: in a salt it's usually smaller, and in an alloy it also counts how the atoms share the space.", "Our own script averages the atoms' charges, and gives any maximum of the density on a bond between two like atoms of a non-metal or metalloid to those atoms.", "Electrons between the atoms, as in an electride, count as an atom's unless the density has a maximum there."], "structure": {"cell": {"a": 4.583, "c": 12.184}, "sites": [["Ba", "2a", 0, 0, 0], ["Mg", "4b", 0, 0.5, 0.2387], ["Ag", "2a", 0, 0, 0.3831], ["Ge", "2a", 0, 0, 0.6097]], "relaxed_in": "r²SCAN", "starting_structure": "a calculated one from the Open Quantum Materials Database"}, "values": {"mean_charges_e": {"Ba": 1.23, "Mg": 1.39, "Ag": -1.72, "Ge": -2.28}, "mean_basin_volumes_Å3": {"Ba": 28.4, "Mg": 9.0, "Ag": 39.8, "Ge": 41.9}}, "ground_state": {"method": "r²SCAN", "program": "our DFT code", "energy_above_hull_meV_per_atom": 62, "magnetic_order": "none"}, "run_times": {"this_property": ["Our DFT code, r²SCAN single point with Bader charges (5 atoms, 800 k-points): 19 s on 4 vCPUs (AMD EPYC)."]}}